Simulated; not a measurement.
{"material": "amorphous Hf₃₉Al₃₄Si₂₇ oxide", "nominal_atomic_percent": {"Al": 12.01, "Hf": 13.78, "O": 64.66, "Si": 9.54}, "how_its_cells_were_made": "The learned potential PET-MAD-S 1.6 cooled 6 melts of about 100 atoms (starting temperature 4100 to 4500 K) at 91 to 99 K/ps, with its pressure corrected to DFT's, to 45% of their starting temperature, and then to 300 K in a few ps. VASP, in r²SCAN+rVV10 without spin, then relaxed each glass's atoms and volume at 0 K. Springs kept the hot anions from pairing. So fast a quench leaves more disorder than a real glass has, and the composition may really crystallise or unmix.", "cells": 6, "density": {"method": "The volume that VASP's r²SCAN+rVV10 gave after the learned potential's quench.", "known_error": "It was 4% from the measured density (root mean square) in 45 oxide glasses and dense films.", "g_per_cm3": 5.57}, "thermal_conductivity": {"method": "Calculated by the harmonic theory of Allen and Feldman, in r²SCAN+rVV10 without spin, by our plane-wave PAW DFT code. That relaxed each cell's atoms again at its volume, to 0.003 eV/Å, and found its force constants by perturbation theory, at 500 eV and Γ. They were interpolated to 4×4×4 wavevectors, with the long-ranged forces of the Born charges. A mode's diffusivity sums its couplings to the others by the heat flux, and we gave that sum's delta function a Gaussian's standard deviation of 1.3 to 1.4 meV, which is four spacings of the lower half of the modes. The modes have Bose–Einstein statistics, and the structure is frozen at every temperature. Anharmonicity, the long free paths of sound waves, any electrons' heat and a film's interfaces are left out.", "known_error": "It usually reads low, and it failed its check on films. For about 55 bulk oxide glasses at room temperature, it gave a median 0.8 of the measured value, and 0.65 to 1.1 for eight in ten. About a quarter of those were measured as diffusivities, which we multiplied by our own heat capacities. For 19 oxide and nitride films the median was 0.8 too, but that range was 0.5 to 1.6, and it predicted the changes between one laboratory's films no better than assuming none. In–Zn and In–Ga–Zn oxides read 0.45 to 0.75, and no oxide of Hf or Zr could be checked. Other temperatures are nearly unchecked, and the cold values can be much lower still, as Si₃N₄'s was at 100 K.", "numerical_tests": "In tests on three to fourteen oxide cells each, other k-points, a higher cutoff or HSE06 moved the value at 300 K by under 2%. Twice the atoms moved Al₂O₃'s by 2%, and SiO₂'s by −1 ± 8%. VASP's force constants, with our own sum, agreed within 3% in two cells.", "cautions": ["Some of these results are doubtful; see the notes after them."], "at_300_k_w_per_m_k": 0.776, "its_standard_error_over_the_cells": 0.007, "by_cell_at_300_k_w_per_m_k": {"1": 0.777, "2": 0.782, "3": 0.765, "4": 0.756, "5": 0.772, "6": 0.804}, "thermal_diffusivity_at_300_k_mm2_per_s": 0.339, "by_temperature_w_per_m_k": {"100 K": 0.351, "150 K": 0.504, "200 K": 0.622, "250 K": 0.71, "300 K": 0.776, "400 K": 0.863, "500 K": 0.915, "600 K": 0.947}, "notes_on_the_results": {"cautions": ["In cell 2, some interpolated modes away from Γ are imaginary, and are left out."]}}, "minimum_thermal_conductivity": {"method": "Cahill and Pohl's formula, for comparison, with the speeds of sound from Voigt's averages of VASP's r²SCAN+rVV10 elastic constants. For those a learned potential proposed how the ions follow a strain.", "known_error": "For about 75 oxides and nitrides, the value at 300 K was a median 1.0 times the measured one, and 0.7 to 1.6 for eight in ten. Such cells' Young's moduli average about a fifth under the measured ones, so the speeds are probably a tenth low.", "longitudinal_and_transverse_speeds_km_per_s": [5.46, 2.95], "at_300_k_w_per_m_k": 1.0, "at_high_temperature_w_per_m_k": 1.2}, "thermodynamics": {"method": "Our harmonic sums over the same r²SCAN+rVV10 modes of our DFT code, at constant volume.", "known_error": "They weren't checked against measurements. They leave out anharmonicity, expansion, the glass transition and the configurational entropy.", "heat_capacity_j_per_g_k": {"100 K": 0.15, "150 K": 0.236, "200 K": 0.308, "250 K": 0.365, "300 K": 0.411, "400 K": 0.474, "500 K": 0.513, "600 K": 0.538}, "vibrational_entropy_at_300_k_j_per_k_and_mole_of_atoms": 16.3, "zero_point_energy_mev_per_atom": 85.1}, "vibrations": {"method": "Our sums over the same harmonic r²SCAN+rVV10 modes and Allen–Feldman diffusivities of our DFT code, with the cells pooled. A participation ratio is 1 where all atoms share a mode's energy equally.", "known_error": "They weren't checked against measurements. In four cells of various glasses, VASP's wavenumbers agreed within about 5 cm⁻¹ (root mean square). So small a cell describes the lowest band poorly, and overstates a localised mode's participation ratio.", "columns": ["per cent of the modes", "their mean diffusivity in mm²/s", "per cent of the conductivity at 300 K", "their mean participation ratio at Γ", "per cent of the infrared intensity at Γ, by the Born charges of every cell"], "by_wavenumber_per_cm": {"0 to 100": [6.7, 0.601, 17.6, 0.17, 0.5], "100 to 200": [14.2, 0.379, 22.4, 0.3, 3.3], "200 to 300": [13.9, 0.338, 18.2, 0.42, 6.2], "300 to 400": [13.3, 0.325, 15.1, 0.4, 11.2], "400 to 500": [12.5, 0.29, 10.9, 0.37, 13.5], "500 to 600": [10.7, 0.262, 7.2, 0.33, 13.5], "600 to 700": [7.8, 0.24, 3.9, 0.26, 11.9], "700 to 800": [6.2, 0.218, 2.2, 0.21, 11.1], "800 to 900": [5.4, 0.173, 1.2, 0.13, 9.7], "900 to 1000": [4.9, 0.154, 0.7, 0.12, 8.4], "1000 to 1100": [3.3, 0.19, 0.5, 0.1, 7.5], "1100 to 1200": [0.9, 0.132, 0.1, 0.04, 2.9], "1200 to 1300": [0.2, 0.029, 0.0, 0.03, 0.3]}}, "dielectric_response": {"method": "Perturbation theory in r²SCAN+rVV10 by our DFT code, on a shifted 2×2×2 mesh, with the ions' part from the harmonic modes at Γ. One soft mode can dominate that part in a cell, so these are medians over every cell.", "known_error": "These weren't themselves checked against measurements. In 356 oxide cells both constants were a median 2% above those of a method in VASP, whose static constant erred by about 25% against measured oxides. That one was 1.6 to 1.8 times too high for five of nine films with much La or Zr, and only 0.4 to 0.6 of the four highest measured constants, those of Nb₂O₅, SrTa₂O₆, LaLuO₃ and a bismuth borate.", "electronic_dielectric_constant": 3.22, "static_dielectric_constant": 10.2, "mean_born_charges_e": {"Al": 2.92, "Hf": 4.63, "O": -2.03, "Si": 3.41}}, "run_times": ["r²SCAN+rVV10 relaxation, perturbation theory with a field and Allen–Feldman sums in our DFT code, 6 runs (99 to 102 atoms): 470 to 641 s each on 16 vCPUs (AMD EPYC)."]}